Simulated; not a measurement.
{"material": "amorphous Sc₀.₈Al₀.₂O₁.₂₉N₀.₁₄ on GaN", "family": "amorphous insulators on GaN and silicon carbide", "design": {"channel": "GaN", "host": "Sc", "guest": "Al", "share": 0.2, "nitrogen": 0.1}, "what": "one periodic stack of amorphous Sc₀.₈Al₀.₂O₁.₂₉N₀.₁₄ and GaN(0001), with two interfaces", "formula": "Al10Ga120Sc40H18N128O72", "method": "Quenched from the melt with the learned potential PET-MAD, and partly relaxed in r²SCAN with the channel's inner planes held. The barriers use this stack's line-up, HSE06 edges for the channel, and dielectric-dependent PBE0 edges for the vibrating glass. The channel is two mirrored halves, whose backs are capped with hydrogen and face each other across a gap.", "check_against_measurements": {"summary": "Barriers for holes were compared with 18 photoemission values from three groups, mostly of simple oxides on GaN. A change of insulator within one group's values was 0.63 eV off, against 1.03 eV for predicting no change, but among the metal oxides alone it was hardly better than predicting no change. Barriers for electrons failed the same check (1.6 eV off, no better than no change), and oxynitrides, the interface's own dipole and the other properties are unchecked.", "properties": {"barrier for holes": {"bar": "missed, with an error in a change of 0.63 eV, where 0.5 was allowed and predicting no change gives 1.03", "least_change_taken_as_resolved": "0.65 eV"}}, "failed": {"barrier for electrons": "an error in a change of 1.63 eV, against a bar of 0.50 and 1.60 for predicting no change"}}, "known_limit": "Against 12 measured cases on GaN and SiC, ten of this method's conduction edges were within about 0.8 eV, as often high as low. MgO's was about 3 eV too low, and that of an oxide of Al and Ti 1.5 eV too high. So a change in the barrier for electrons between insulators was no better than predicting none.", "caveats": ["By our own rule, a cell is partly crystallised if its cations' strongest Bragg peak is over half a perfect crystal's. Glassy ones have 0.15 to 0.4 of it, and some lie between.", "The hybrid's gaps of these glasses can miss those of real films by about 2 eV either way. Silica's is 9.9 eV against a measured 8.9 (Afanas'ev and Stesmans, 2000), and MgO's barriers on GaN are 2.3 eV for holes and 0.1 for electrons, against a measured 1.2 and 2.8 (Supardan and colleagues, 2019)."], "quench_ps": 13.8, "partly_crystallised": false, "strongest_bragg_peak_of_the_cations": 0.355, "barriers_ev": {"electrons": 1.04, "holes": 0.997}, "r2scan_gap_at_one_k_point_ev": 2.282, "largest_force_left_ev_angstrom": 0.101, "structure_from_learned_potential": {"lattice_angstrom": [[9.567, 5.524, 0.0], [-9.567, 5.524, 0.0], [0.0, 0.0, 46.673]], "sites_fractional": [["Ga", 0.9978, 0.5017, 0.6011], ["Ga", 0.1668, 0.8364, 0.6015], ["Ga", 0.0012, 0.003, 0.5994], ["Ga", 0.167, 0.3376, 0.6003], ["Ga", 0.335, 0.6719, 0.6019], ["Ga", 0.3327, 0.1703, 0.6001], ["Ga", 0.5015, 0.5027, 0.6007], ["Ga", 0.6637, 0.8331, 0.5995], ["Ga", 0.4999, 0.0049, 0.6011], ["Ga", 0.6676, 0.3383, 0.6026], ["Ga", 0.8333, 0.6687, 0.601], ["Ga", 0.8319, 0.1699, 0.601], ["N", 0.1668, 0.6691, 0.5884], ["N", 0.3307, 0.002, 0.5872], ["N", 0.1667, 0.1709, 0.5868], ["N", 0.3365, 0.5066, 0.5875], ["N", 0.4984, 0.8371, 0.5874], ["N", 0.4998, 0.3359, 0.5872], ["N", 0.6671, 0.6679, 0.587], ["N", 0.8323, 0.0008, 0.587], ["N", 0.6648, 0.1704, 0.5872], ["N", 0.8341, 0.5027, 0.587], ["N", 0.0004, 0.8345, 0.5874], ["N", 0.0008, 0.3375, 0.5872], ["Ga", 0.1666, 0.6668, 0.5459], ["Ga", 0.333, 0.0001, 0.5455], ["Ga", 0.1669, 0.1674, 0.5451], ["Ga", 0.3342, 0.5012, 0.5456], ["Ga", 0.4995, 0.8339, 0.5455], ["Ga", 0.5006, 0.3336, 0.5456], ["Ga", 0.6669, 0.6665, 0.5453], ["Ga", 0.8332, 0.0004, 0.5453], ["Ga", 0.6664, 0.1674, 0.5458], ["Ga", 0.8331, 0.4998, 0.5456], ["Ga", 0.0, 0.833, 0.5455], ["Ga", 1.0, 0.3338, 0.5455], ["N", 0.0, 0.5, 0.5318], ["N", 0.1667, 0.8333, 0.5318], ["N", 0.0, 0.0, 0.5318], ["N", 0.1667, 0.3333, 0.5318], ["N", 0.3333, 0.6667, 0.5318], ["N", 0.3333, 0.1667, 0.5318], ["N", 0.5, 0.5, 0.5318], ["N", 0.6667, 0.8333, 0.5318], ["N", 0.5, 0.0, 0.5318], ["N", 0.6667, 0.3333, 0.5318], ["N", 0.8333, 0.6667, 0.5318], ["N", 0.8333, 0.1667, 0.5318], ["Ga", 0.0, 0.5, 0.4899], ["Ga", 0.1667, 0.8333, 0.4899], ["Ga", 0.0, 0.0, 0.4899], ["Ga", 0.1667, 0.3333, 0.4899], ["Ga", 0.3333, 0.6667, 0.4899], ["Ga", 0.3333, 0.1667, 0.4899], ["Ga", 0.5, 0.5, 0.4899], ["Ga", 0.6667, 0.8333, 0.4899], ["Ga", 0.5, 0.0, 0.4899], ["Ga", 0.6667, 0.3333, 0.4899], ["Ga", 0.8333, 0.6667, 0.4899], ["Ga", 0.8333, 0.1667, 0.4899], ["N", 0.1667, 0.6667, 0.4761], ["N", 0.3333, 1.0, 0.4761], ["N", 0.1667, 0.1667, 0.4761], ["N", 0.3333, 0.5, 0.4761], ["N", 0.5, 0.8333, 0.4761], ["N", 0.5, 0.3333, 0.4761], ["N", 0.6667, 0.6667, 0.4761], ["N", 0.8333, 1.0, 0.4761], ["N", 0.6667, 0.1667, 0.4761], ["N", 0.8333, 0.5, 0.4761], ["N", 0.0, 0.8333, 0.4761], ["N", 1.0, 0.3333, 0.4761], ["Ga", 0.1667, 0.6667, 0.4342], ["Ga", 0.3333, 1.0, 0.4342], ["Ga", 0.1667, 0.1667, 0.4342], ["Ga", 0.3333, 0.5, 0.4342], ["Ga", 0.5, 0.8333, 0.4342], ["Ga", 0.5, 0.3333, 0.4342], ["Ga", 0.6667, 0.6667, 0.4342], ["Ga", 0.8333, 1.0, 0.4342], ["Ga", 0.6667, 0.1667, 0.4342], ["Ga", 0.8333, 0.5, 0.4342], ["Ga", 0.0, 0.8333, 0.4342], ["Ga", 1.0, 0.3333, 0.4342], ["N", 0.0, 0.5, 0.4205], ["N", 0.1667, 0.8333, 0.4205], ["N", 0.0, 0.0, 0.4205], ["N", 0.1667, 0.3333, 0.4205], ["N", 0.3333, 0.6667, 0.4205], ["N", 0.3333, 0.1667, 0.4205], ["N", 0.5, 0.5, 0.4205], ["N", 0.6667, 0.8333, 0.4205], ["N", 0.5, 0.0, 0.4205], ["N", 0.6667, 0.3333, 0.4205], ["N", 0.8333, 0.6667, 0.4205], ["N", 0.8333, 0.1667, 0.4205], ["Ga", 0.0, 0.5, 0.3786], ["Ga", 0.1667, 0.8333, 0.3786], ["Ga", 0.0, 0.0, 0.3786], ["Ga", 0.1667, 0.3333, 0.3786], ["Ga", 0.3333, 0.6667, 0.3786], ["Ga", 0.3333, 0.1667, 0.3786], ["Ga", 0.5, 0.5, 0.3786], ["Ga", 0.6667, 0.8333, 0.3786], ["Ga", 0.5, 0.0, 0.3786], ["Ga", 0.6667, 0.3333, 0.3786], ["Ga", 0.8333, 0.6667, 0.3786], ["Ga", 0.8333, 0.1667, 0.3786], ["N", 0.1667, 0.6667, 0.3649], ["N", 0.3333, 1.0, 0.3649], ["N", 0.1667, 0.1667, 0.3649], ["N", 0.3333, 0.5, 0.3649], ["N", 0.5, 0.8333, 0.3649], ["N", 0.5, 0.3333, 0.3649], ["N", 0.6667, 0.6667, 0.3649], ["N", 0.8333, 1.0, 0.3649], ["N", 0.6667, 0.1667, 0.3649], ["N", 0.8333, 0.5, 0.3649], ["N", 0.0, 0.8333, 0.3649], ["N", 1.0, 0.3333, 0.3649], ["H", 0.3333, 1.0, 0.343], ["H", 0.1667, 0.1667, 0.343], ["H", 0.3333, 0.5, 0.343], ["H", 0.5, 0.8333, 0.343], ["H", 0.6667, 0.6667, 0.343], ["H", 0.6667, 0.1667, 0.343], ["H", 0.8333, 0.5, 0.343], ["H", 0.0, 0.8333, 0.343], ["H", 1.0, 0.3333, 0.343], ["Ga", 0.0054, 0.5008, 0.999], ["Ga", 0.1696, 0.8349, 0.9984], ["Ga", 0.002, 0.9994, 0.0], ["Ga", 0.1698, 0.3341, 0.0016], ["Ga", 0.3377, 0.6707, 0.0003], ["Ga", 0.3326, 0.1672, 0.9998], ["Ga", 0.5093, 0.5015, 0.0002], ["Ga", 0.6709, 0.8365, 0.0007], ["Ga", 0.5045, 0.0055, 0.0005], ["Ga", 0.6655, 0.3298, 0.0001], ["Ga", 0.8374, 0.6646, 0.9995], ["Ga", 0.8384, 0.1733, 0.9977], ["N", 0.1695, 0.6694, 0.0132], ["N", 0.3345, 0.0, 0.0134], ["N", 0.1671, 0.1652, 0.0141], ["N", 0.3398, 0.5032, 0.0133], ["N", 0.5038, 0.8376, 0.0137], ["N", 0.4999, 0.3318, 0.0141], ["N", 0.6729, 0.6695, 0.0138], ["N", 0.8385, 0.0056, 0.0135], ["N", 0.6712, 0.168, 0.014], ["N", 0.8347, 0.4973, 0.013], ["N", 0.003, 0.8329, 0.013], ["N", 0.0039, 0.3359, 0.014], ["Ga", 0.1667, 0.667, 0.0552], ["Ga", 0.3332, 0.9997, 0.0553], ["Ga", 0.1668, 0.1661, 0.0558], ["Ga", 0.3345, 0.5006, 0.0554], ["Ga", 0.5006, 0.8341, 0.0556], ["Ga", 0.4999, 0.333, 0.0557], ["Ga", 0.6677, 0.6671, 0.0556], ["Ga", 0.8345, 0.0016, 0.0552], ["Ga", 0.6678, 0.1669, 0.0555], ["Ga", 0.8335, 0.4995, 0.0551], ["Ga", 0.0006, 0.8332, 0.0552], ["Ga", 0.9998, 0.3334, 0.0555], ["N", 0.0, 0.5, 0.0694], ["N", 0.1667, 0.8333, 0.0694], ["N", 0.0, 0.0, 0.0694], ["N", 0.1667, 0.3333, 0.0694], ["N", 0.3333, 0.6667, 0.0694], ["N", 0.3333, 0.1667, 0.0694], ["N", 0.5, 0.5, 0.0694], ["N", 0.6667, 0.8333, 0.0694], ["N", 0.5, 0.0, 0.0694], ["N", 0.6667, 0.3333, 0.0694], ["N", 0.8333, 0.6667, 0.0694], ["N", 0.8333, 0.1667, 0.0694], ["Ga", 0.0, 0.5, 0.1113], ["Ga", 0.1667, 0.8333, 0.1113], ["Ga", 0.0, 0.0, 0.1113], ["Ga", 0.1667, 0.3333, 0.1113], ["Ga", 0.3333, 0.6667, 0.1113], ["Ga", 0.3333, 0.1667, 0.1113], ["Ga", 0.5, 0.5, 0.1113], ["Ga", 0.6667, 0.8333, 0.1113], ["Ga", 0.5, 0.0, 0.1113], ["Ga", 0.6667, 0.3333, 0.1113], ["Ga", 0.8333, 0.6667, 0.1113], ["Ga", 0.8333, 0.1667, 0.1113], ["N", 0.1667, 0.6667, 0.125], ["N", 0.3333, 1.0, 0.125], ["N", 0.1667, 0.1667, 0.125], ["N", 0.3333, 0.5, 0.125], ["N", 0.5, 0.8333, 0.125], ["N", 0.5, 0.3333, 0.125], ["N", 0.6667, 0.6667, 0.125], ["N", 0.8333, 1.0, 0.125], ["N", 0.6667, 0.1667, 0.125], ["N", 0.8333, 0.5, 0.125], ["N", 0.0, 0.8333, 0.125], ["N", 1.0, 0.3333, 0.125], ["Ga", 0.1667, 0.6667, 0.1669], ["Ga", 0.3333, 1.0, 0.1669], ["Ga", 0.1667, 0.1667, 0.1669], ["Ga", 0.3333, 0.5, 0.1669], ["Ga", 0.5, 0.8333, 0.1669], ["Ga", 0.5, 0.3333, 0.1669], ["Ga", 0.6667, 0.6667, 0.1669], ["Ga", 0.8333, 1.0, 0.1669], ["Ga", 0.6667, 0.1667, 0.1669], ["Ga", 0.8333, 0.5, 0.1669], ["Ga", 0.0, 0.8333, 0.1669], ["Ga", 1.0, 0.3333, 0.1669], ["N", 0.0, 0.5, 0.1807], ["N", 0.1667, 0.8333, 0.1807], ["N", 0.0, 0.0, 0.1807], ["N", 0.1667, 0.3333, 0.1807], ["N", 0.3333, 0.6667, 0.1807], ["N", 0.3333, 0.1667, 0.1807], ["N", 0.5, 0.5, 0.1807], ["N", 0.6667, 0.8333, 0.1807], ["N", 0.5, 0.0, 0.1807], ["N", 0.6667, 0.3333, 0.1807], ["N", 0.8333, 0.6667, 0.1807], ["N", 0.8333, 0.1667, 0.1807], ["Ga", 0.0, 0.5, 0.2226], ["Ga", 0.1667, 0.8333, 0.2226], ["Ga", 0.0, 0.0, 0.2226], ["Ga", 0.1667, 0.3333, 0.2226], ["Ga", 0.3333, 0.6667, 0.2226], ["Ga", 0.3333, 0.1667, 0.2226], ["Ga", 0.5, 0.5, 0.2226], ["Ga", 0.6667, 0.8333, 0.2226], ["Ga", 0.5, 0.0, 0.2226], ["Ga", 0.6667, 0.3333, 0.2226], ["Ga", 0.8333, 0.6667, 0.2226], ["Ga", 0.8333, 0.1667, 0.2226], ["N", 0.1667, 0.6667, 0.2363], ["N", 0.3333, 1.0, 0.2363], ["N", 0.1667, 0.1667, 0.2363], ["N", 0.3333, 0.5, 0.2363], ["N", 0.5, 0.8333, 0.2363], ["N", 0.5, 0.3333, 0.2363], ["N", 0.6667, 0.6667, 0.2363], ["N", 0.8333, 1.0, 0.2363], ["N", 0.6667, 0.1667, 0.2363], ["N", 0.8333, 0.5, 0.2363], ["N", 0.0, 0.8333, 0.2363], ["N", 1.0, 0.3333, 0.2363], ["H", 0.3333, 1.0, 0.2582], ["H", 0.1667, 0.1667, 0.2582], ["H", 0.3333, 0.5, 0.2582], ["H", 0.5, 0.8333, 0.2582], ["H", 0.6667, 0.6667, 0.2582], ["H", 0.6667, 0.1667, 0.2582], ["H", 0.8333, 0.5, 0.2582], ["H", 0.0, 0.8333, 0.2582], ["H", 1.0, 0.3333, 0.2582], ["O", 0.6487, 0.6405, 0.6867], ["Sc", 0.7516, 0.8379, 0.7674], ["O", 0.4372, 0.5514, 0.7885], ["N", 0.924, 0.4655, 0.7421], ["Sc", 0.8233, 0.8212, 0.9388], ["O", 0.2468, 0.5968, 0.7429], ["O", 0.1428, 0.6553, 0.6914], ["O", 0.7562, 0.7004, 0.7991], ["O", 0.0025, 0.0019, 0.6394], ["O", 0.8481, 0.0454, 0.6971], ["O", 0.5286, 0.3117, 0.9106], ["Sc", 0.5234, 0.1353, 0.884], ["O", 0.6902, 0.8562, 0.9617], ["Sc", 0.8836, 0.1374, 0.8163], ["Sc", 0.595, 0.7109, 0.8293], ["O", 0.0135, 0.5055, 0.9596], ["Sc", 0.1149, 0.1435, 0.7741], ["Sc", 0.1685, 0.505, 0.6632], ["O", 0.3729, 0.506, 0.904], ["O", 0.4337, 0.716, 0.8492], ["O", 0.8616, 0.7715, 0.7377], ["Al", 0.0176, 0.1875, 0.703], ["Sc", 0.4855, 0.4043, 0.7708], ["Sc", 0.9916, 0.6761, 0.6658], ["O", 0.918, 0.6706, 0.8509], ["O", 0.3413, 0.3429, 0.7393], ["Sc", 0.8289, 0.9973, 0.654], ["N", 0.0655, 0.8796, 0.8061], ["Sc", 0.5064, 0.1801, 0.6629], ["O", 0.5069, 0.8562, 0.6878], ["O", 0.1592, 0.8355, 0.6425], ["O", 0.9999, 0.507, 0.6424], ["O", 0.6154, 0.842, 0.7405], ["N", 0.9049, 0.0019, 0.7879], ["Sc", 0.1712, 0.0084, 0.9307], ["Sc", 0.6782, 0.0116, 0.9381], ["O", 0.1819, 0.3307, 0.962], ["O", 0.8428, 0.6616, 0.9595], ["O", 0.5145, 0.5067, 0.6415], ["Sc", 0.3428, 0.8564, 0.6677], ["O", 0.5083, 0.0224, 0.9598], ["Sc", 0.1569, 0.0091, 0.6642], ["O", 0.727, 0.1701, 0.7421], ["N", 0.8469, 0.1914, 0.9572], ["O", 0.2281, 0.7672, 0.8148], ["O", 0.5955, 0.3592, 0.8028], ["Sc", 0.2685, 0.4016, 0.813], ["O", 0.7158, 0.657, 0.909], ["O", 0.3491, 0.6746, 0.9606], ["O", 0.1386, 0.1516, 0.9081], ["Sc", 0.0165, 0.1752, 0.9403], ["O", 0.4778, 0.3154, 0.6893], ["O", 0.7718, 0.2022, 0.7956], ["Sc", 0.1018, 0.2699, 0.8812], ["Al", 0.0487, 0.7205, 0.823], ["O", 0.2713, 0.368, 0.8547], ["Al", 0.6754, 0.5167, 0.6592], ["N", 0.6709, 0.3533, 0.6428], ["Sc", 0.7046, 0.3392, 0.7236], ["O", 0.3272, 0.1486, 0.9602], ["O", 0.0089, 0.9965, 0.9592], ["O", 0.9227, 0.5657, 0.8032], ["O", 0.6008, 0.5469, 0.8504], ["Sc", 0.5144, 0.6921, 0.6676], ["O", 0.6342, 0.3125, 0.9609], ["N", 0.8324, 0.1679, 0.6406], ["O", 0.6826, 0.5088, 0.7441], ["Sc", 0.2376, 0.915, 0.7836], ["O", 0.502, 0.8444, 0.9113], ["O", 0.3372, 0.5103, 0.687], ["Sc", 0.8277, 0.3186, 0.6616], ["Sc", 0.8508, 0.7644, 0.8787], ["Sc", 0.4376, 0.7511, 0.7636], ["Al", 0.4817, 0.1755, 0.9429], ["Sc", 0.3479, 0.1779, 0.7196], ["O", 0.8293, 0.6544, 0.6407], ["O", 0.5671, 0.8381, 0.7992], ["O", 0.3371, 0.6834, 0.6429], ["O", 0.3728, 0.0348, 0.9151], ["O", 0.2092, 0.6982, 0.9087], ["O", 0.566, 0.0177, 0.8546], ["Sc", 0.3675, 0.6786, 0.8902], ["Sc", 0.9159, 0.2947, 0.7627], ["O", 0.3297, 0.0221, 0.6888], ["O", 0.9219, 0.1735, 0.858], ["O", 0.6678, 0.1977, 0.6907], ["O", 0.0211, 0.3275, 0.9125], ["O", 0.5138, 0.2252, 0.7472], ["Sc", 0.5765, 0.1215, 0.7751], ["Sc", 0.8887, 0.6075, 0.7647], ["O", 0.659, 0.8264, 0.6393], ["O", 0.1725, 0.8339, 0.9576], ["O", 0.6856, 0.1373, 0.9038], ["O", 0.049, 0.3551, 0.6925], ["Al", 0.0475, 0.8664, 0.7285], ["O", 0.3252, 0.1747, 0.6405], ["Sc", 0.2374, 0.429, 0.7242], ["O", 0.4687, 0.0037, 0.6402], ["Al", 0.1015, 0.6092, 0.7288], ["O", 0.5209, 0.5039, 0.9604], ["O", 0.0505, 0.2354, 0.7402], ["O", 0.4189, 0.9197, 0.7628], ["Al", 0.7436, 0.6256, 0.7142], ["O", 0.0284, 0.8466, 0.6915], ["O", 0.1688, 0.1765, 0.691], ["Sc", 0.6841, 0.4861, 0.9345], ["Sc", 0.3514, 0.5015, 0.9464], ["Sc", 0.4404, 0.8783, 0.8268], ["O", 0.0655, 0.2926, 0.7965], ["Sc", 0.742, 0.0218, 0.8766], ["Al", 0.4311, 0.2208, 0.8187], ["O", 0.4197, 0.0611, 0.8068], ["O", 0.8201, 0.9788, 0.9123], ["O", 0.0927, 0.751, 0.7468], ["O", 0.196, 0.3672, 0.6392], ["Al", 0.9066, 0.359, 0.9357], ["Sc", 0.6579, 0.0097, 0.7121], ["Sc", 0.4545, 0.4007, 0.8785], ["Sc", 0.0242, 0.6607, 0.9313], ["N", 0.308, 0.2533, 0.7974], ["Al", 0.9025, 0.8741, 0.8157], ["O", 0.1677, 0.0247, 0.7457], ["Sc", 0.3495, 0.8405, 0.9373], ["Sc", 0.3382, 0.3462, 0.6634], ["N", 0.7914, 0.8703, 0.8471], ["Sc", 0.7409, 0.5291, 0.8252], ["O", 0.8529, 0.4727, 0.9188], ["O", 0.455, 0.2375, 0.8559], ["O", 0.0015, 0.8314, 0.9113], ["O", 0.8, 0.5274, 0.6913]]}, "structure_after_r2scan": {"lattice_angstrom": [[9.567, 5.524, 0.0], [-9.567, 5.524, 0.0], [0.0, 0.0, 46.673]], "sites_fractional": [["Ga", 0.9963, 0.4993, 0.6013], ["Ga", 0.1651, 0.834, 0.6017], ["Ga", 1.0, 0.0008, 0.5997], ["Ga", 0.1658, 0.3357, 0.6006], ["Ga", 0.3335, 0.6695, 0.6023], ["Ga", 0.3309, 0.1678, 0.6004], ["Ga", 0.4998, 0.5001, 0.601], ["Ga", 0.6616, 0.83, 0.5999], ["Ga", 0.4981, 0.0024, 0.6016], ["Ga", 0.6654, 0.3356, 0.6029], ["Ga", 0.8316, 0.666, 0.6011], ["Ga", 0.8303, 0.1682, 0.6012], ["N", 0.1656, 0.6671, 0.5886], ["N", 0.3293, 0.9999, 0.5875], ["N", 0.1652, 0.1689, 0.587], ["N", 0.3353, 0.5047, 0.5877], ["N", 0.497, 0.835, 0.5877], ["N", 0.4978, 0.3336, 0.5874], ["N", 0.6656, 0.6655, 0.5872], ["N", 0.8308, 0.9983, 0.5874], ["N", 0.6628, 0.1681, 0.5874], ["N", 0.8327, 0.5005, 0.5872], ["N", 0.9989, 0.8324, 0.5876], ["N", 0.9997, 0.3357, 0.5873], ["Ga", 0.1665, 0.6666, 0.5461], ["Ga", 0.3329, 0.9999, 0.5457], ["Ga", 0.1668, 0.1673, 0.5453], ["Ga", 0.3341, 0.5011, 0.5458], ["Ga", 0.4992, 0.8337, 0.5457], ["Ga", 0.5003, 0.3335, 0.5457], ["Ga", 0.6667, 0.6662, 0.5454], ["Ga", 0.833, 0.0001, 0.5455], ["Ga", 0.6659, 0.1671, 0.5459], ["Ga", 0.833, 0.4995, 0.5457], ["Ga", 0.9998, 0.8327, 0.5456], ["Ga", 0.9999, 0.3338, 0.5456], ["N", 0.0, 0.5, 0.5318], ["N", 0.1667, 0.8333, 0.5318], ["N", 0.0, 0.0, 0.5318], ["N", 0.1667, 0.3333, 0.5318], ["N", 0.3333, 0.6667, 0.5318], ["N", 0.3333, 0.1667, 0.5318], ["N", 0.5, 0.5, 0.5318], ["N", 0.6667, 0.8333, 0.5318], ["N", 0.5, 0.0, 0.5318], ["N", 0.6667, 0.3333, 0.5318], ["N", 0.8333, 0.6667, 0.5318], ["N", 0.8333, 0.1667, 0.5318], ["Ga", 0.0, 0.5, 0.4899], ["Ga", 0.1667, 0.8333, 0.4899], ["Ga", 0.0, 0.0, 0.4899], ["Ga", 0.1667, 0.3333, 0.4899], ["Ga", 0.3333, 0.6667, 0.4899], ["Ga", 0.3333, 0.1667, 0.4899], ["Ga", 0.5, 0.5, 0.4899], ["Ga", 0.6667, 0.8333, 0.4899], ["Ga", 0.5, 0.0, 0.4899], ["Ga", 0.6667, 0.3333, 0.4899], ["Ga", 0.8333, 0.6667, 0.4899], ["Ga", 0.8333, 0.1667, 0.4899], ["N", 0.1667, 0.6667, 0.4761], ["N", 0.3333, 1.0, 0.4761], ["N", 0.1667, 0.1667, 0.4761], ["N", 0.3333, 0.5, 0.4761], ["N", 0.5, 0.8333, 0.4761], ["N", 0.5, 0.3333, 0.4761], ["N", 0.6667, 0.6667, 0.4761], ["N", 0.8333, 1.0, 0.4761], ["N", 0.6667, 0.1667, 0.4761], ["N", 0.8333, 0.5, 0.4761], ["N", 0.0, 0.8333, 0.4761], ["N", 1.0, 0.3333, 0.4761], ["Ga", 0.1667, 0.6667, 0.4342], ["Ga", 0.3333, 1.0, 0.4342], ["Ga", 0.1667, 0.1667, 0.4342], ["Ga", 0.3333, 0.5, 0.4342], ["Ga", 0.5, 0.8333, 0.4342], ["Ga", 0.5, 0.3333, 0.4342], ["Ga", 0.6667, 0.6667, 0.4342], ["Ga", 0.8333, 1.0, 0.4342], ["Ga", 0.6667, 0.1667, 0.4342], ["Ga", 0.8333, 0.5, 0.4342], ["Ga", 0.0, 0.8333, 0.4342], ["Ga", 1.0, 0.3333, 0.4342], ["N", 0.0, 0.5, 0.4205], ["N", 0.1667, 0.8333, 0.4205], ["N", 0.0, 0.0, 0.4205], ["N", 0.1667, 0.3333, 0.4205], ["N", 0.3333, 0.6667, 0.4205], ["N", 0.3333, 0.1667, 0.4205], ["N", 0.5, 0.5, 0.4205], ["N", 0.6667, 0.8333, 0.4205], ["N", 0.5, 0.0, 0.4205], ["N", 0.6667, 0.3333, 0.4205], ["N", 0.8333, 0.6667, 0.4205], ["N", 0.8333, 0.1667, 0.4205], ["Ga", 0.0, 0.5, 0.3786], ["Ga", 0.1667, 0.8333, 0.3786], ["Ga", 0.0, 0.0, 0.3786], ["Ga", 0.1667, 0.3333, 0.3786], ["Ga", 0.3333, 0.6667, 0.3786], ["Ga", 0.3333, 0.1667, 0.3786], ["Ga", 0.5, 0.5, 0.3786], ["Ga", 0.6667, 0.8333, 0.3786], ["Ga", 0.5, 0.0, 0.3786], ["Ga", 0.6667, 0.3333, 0.3786], ["Ga", 0.8333, 0.6667, 0.3786], ["Ga", 0.8333, 0.1667, 0.3786], ["N", 0.1667, 0.6667, 0.3649], ["N", 0.3333, 1.0, 0.3649], ["N", 0.1667, 0.1667, 0.3649], ["N", 0.3333, 0.5, 0.3649], ["N", 0.5, 0.8333, 0.3649], ["N", 0.5, 0.3333, 0.3649], ["N", 0.6667, 0.6667, 0.3649], ["N", 0.8333, 1.0, 0.3649], ["N", 0.6667, 0.1667, 0.3649], ["N", 0.8333, 0.5, 0.3649], ["N", 0.0, 0.8333, 0.3649], ["N", 1.0, 0.3333, 0.3649], ["H", 0.3333, 1.0, 0.343], ["H", 0.1667, 0.1667, 0.343], ["H", 0.3333, 0.5, 0.343], ["H", 0.5, 0.8333, 0.343], ["H", 0.6667, 0.6667, 0.343], ["H", 0.6667, 0.1667, 0.343], ["H", 0.8333, 0.5, 0.343], ["H", 0.0, 0.8333, 0.343], ["H", 1.0, 0.3333, 0.343], ["Ga", 0.0034, 0.4984, 0.9992], ["Ga", 0.1679, 0.8321, 0.9984], ["Ga", 0.0004, 0.9969, 0.0002], ["Ga", 0.1683, 0.332, 0.0019], ["Ga", 0.3361, 0.6683, 0.0005], ["Ga", 0.3313, 0.1645, 0.9997], ["Ga", 0.5076, 0.4992, 0.0005], ["Ga", 0.6696, 0.8345, 0.0008], ["Ga", 0.5027, 0.0025, 0.0003], ["Ga", 0.6633, 0.3271, 0.0001], ["Ga", 0.8356, 0.6624, 0.9996], ["Ga", 0.8365, 0.1709, 0.998], ["N", 0.168, 0.6671, 0.0132], ["N", 0.3332, 0.9977, 0.0133], ["N", 0.1662, 0.1632, 0.0141], ["N", 0.3385, 0.5011, 0.0134], ["N", 0.5024, 0.8354, 0.0137], ["N", 0.4982, 0.3295, 0.0142], ["N", 0.6716, 0.6676, 0.0138], ["N", 0.8374, 0.0034, 0.0136], ["N", 0.669, 0.1655, 0.014], ["N", 0.833, 0.495, 0.013], ["N", 0.0018, 0.8307, 0.0131], ["N", 0.0027, 0.3341, 0.0142], ["Ga", 0.1665, 0.6668, 0.0552], ["Ga", 0.3331, 0.9994, 0.0552], ["Ga", 0.1667, 0.1659, 0.0557], ["Ga", 0.3343, 0.5004, 0.0555], ["Ga", 0.5005, 0.834, 0.0555], ["Ga", 0.4996, 0.3326, 0.0557], ["Ga", 0.6676, 0.667, 0.0555], ["Ga", 0.8343, 0.0015, 0.0552], ["Ga", 0.6674, 0.1666, 0.0555], ["Ga", 0.8332, 0.4991, 0.0551], ["Ga", 0.0004, 0.833, 0.0552], ["Ga", 0.9996, 0.3332, 0.0555], ["N", 0.0, 0.5, 0.0694], ["N", 0.1667, 0.8333, 0.0694], ["N", 0.0, 0.0, 0.0694], ["N", 0.1667, 0.3333, 0.0694], ["N", 0.3333, 0.6667, 0.0694], ["N", 0.3333, 0.1667, 0.0694], ["N", 0.5, 0.5, 0.0694], ["N", 0.6667, 0.8333, 0.0694], ["N", 0.5, 0.0, 0.0694], ["N", 0.6667, 0.3333, 0.0694], ["N", 0.8333, 0.6667, 0.0694], ["N", 0.8333, 0.1667, 0.0694], ["Ga", 0.0, 0.5, 0.1113], ["Ga", 0.1667, 0.8333, 0.1113], ["Ga", 0.0, 0.0, 0.1113], ["Ga", 0.1667, 0.3333, 0.1113], ["Ga", 0.3333, 0.6667, 0.1113], ["Ga", 0.3333, 0.1667, 0.1113], ["Ga", 0.5, 0.5, 0.1113], ["Ga", 0.6667, 0.8333, 0.1113], ["Ga", 0.5, 0.0, 0.1113], ["Ga", 0.6667, 0.3333, 0.1113], ["Ga", 0.8333, 0.6667, 0.1113], ["Ga", 0.8333, 0.1667, 0.1113], ["N", 0.1667, 0.6667, 0.125], ["N", 0.3333, 1.0, 0.125], ["N", 0.1667, 0.1667, 0.125], ["N", 0.3333, 0.5, 0.125], ["N", 0.5, 0.8333, 0.125], ["N", 0.5, 0.3333, 0.125], ["N", 0.6667, 0.6667, 0.125], ["N", 0.8333, 1.0, 0.125], ["N", 0.6667, 0.1667, 0.125], ["N", 0.8333, 0.5, 0.125], ["N", 0.0, 0.8333, 0.125], ["N", 1.0, 0.3333, 0.125], ["Ga", 0.1667, 0.6667, 0.1669], ["Ga", 0.3333, 1.0, 0.1669], ["Ga", 0.1667, 0.1667, 0.1669], ["Ga", 0.3333, 0.5, 0.1669], ["Ga", 0.5, 0.8333, 0.1669], ["Ga", 0.5, 0.3333, 0.1669], ["Ga", 0.6667, 0.6667, 0.1669], ["Ga", 0.8333, 1.0, 0.1669], ["Ga", 0.6667, 0.1667, 0.1669], ["Ga", 0.8333, 0.5, 0.1669], ["Ga", 0.0, 0.8333, 0.1669], ["Ga", 1.0, 0.3333, 0.1669], ["N", 0.0, 0.5, 0.1807], ["N", 0.1667, 0.8333, 0.1807], ["N", 0.0, 0.0, 0.1807], ["N", 0.1667, 0.3333, 0.1807], ["N", 0.3333, 0.6667, 0.1807], ["N", 0.3333, 0.1667, 0.1807], ["N", 0.5, 0.5, 0.1807], ["N", 0.6667, 0.8333, 0.1807], ["N", 0.5, 0.0, 0.1807], ["N", 0.6667, 0.3333, 0.1807], ["N", 0.8333, 0.6667, 0.1807], ["N", 0.8333, 0.1667, 0.1807], ["Ga", 0.0, 0.5, 0.2226], ["Ga", 0.1667, 0.8333, 0.2226], ["Ga", 0.0, 0.0, 0.2226], ["Ga", 0.1667, 0.3333, 0.2226], ["Ga", 0.3333, 0.6667, 0.2226], ["Ga", 0.3333, 0.1667, 0.2226], ["Ga", 0.5, 0.5, 0.2226], ["Ga", 0.6667, 0.8333, 0.2226], ["Ga", 0.5, 0.0, 0.2226], ["Ga", 0.6667, 0.3333, 0.2226], ["Ga", 0.8333, 0.6667, 0.2226], ["Ga", 0.8333, 0.1667, 0.2226], ["N", 0.1667, 0.6667, 0.2363], ["N", 0.3333, 1.0, 0.2363], ["N", 0.1667, 0.1667, 0.2363], ["N", 0.3333, 0.5, 0.2363], ["N", 0.5, 0.8333, 0.2363], ["N", 0.5, 0.3333, 0.2363], ["N", 0.6667, 0.6667, 0.2363], ["N", 0.8333, 1.0, 0.2363], ["N", 0.6667, 0.1667, 0.2363], ["N", 0.8333, 0.5, 0.2363], ["N", 0.0, 0.8333, 0.2363], ["N", 1.0, 0.3333, 0.2363], ["H", 0.3333, 1.0, 0.2582], ["H", 0.1667, 0.1667, 0.2582], ["H", 0.3333, 0.5, 0.2582], ["H", 0.5, 0.8333, 0.2582], ["H", 0.6667, 0.6667, 0.2582], ["H", 0.6667, 0.1667, 0.2582], ["H", 0.8333, 0.5, 0.2582], ["H", 0.0, 0.8333, 0.2582], ["H", 1.0, 0.3333, 0.2582], ["O", 0.6433, 0.6321, 0.6873], ["Sc", 0.7333, 0.8184, 0.768], ["O", 0.4388, 0.5118, 0.7965], ["N", 0.9167, 0.4567, 0.7428], ["Sc", 0.8181, 0.8141, 0.9384], ["O", 0.2403, 0.5874, 0.743], ["O", 0.1368, 0.6474, 0.6917], ["O", 0.7433, 0.6729, 0.7987], ["O", 0.9997, 0.9983, 0.6397], ["O", 0.8429, 0.041, 0.6967], ["O", 0.5198, 0.3012, 0.9114], ["Sc", 0.5117, 0.11, 0.8836], ["O", 0.6872, 0.8518, 0.9618], ["Sc", 0.8706, 0.1148, 0.8168], ["Sc", 0.5744, 0.6728, 0.8282], ["O", 0.0099, 0.5003, 0.9598], ["Sc", 0.0987, 0.1252, 0.7737], ["Sc", 0.1649, 0.4996, 0.6637], ["O", 0.3711, 0.4988, 0.9042], ["O", 0.4226, 0.6922, 0.8486], ["O", 0.8549, 0.7619, 0.7379], ["Al", 0.0115, 0.1806, 0.7034], ["Sc", 0.4769, 0.3801, 0.7722], ["Sc", 0.9877, 0.6707, 0.6661], ["O", 0.9082, 0.6466, 0.8507], ["O", 0.333, 0.3347, 0.7409], ["Sc", 0.8254, 0.9926, 0.654], ["N", 0.0425, 0.8425, 0.8039], ["Sc", 0.5024, 0.1752, 0.6635], ["O", 0.5002, 0.8498, 0.6886], ["O", 0.1554, 0.831, 0.6427], ["O", 0.9961, 0.5012, 0.6426], ["O", 0.6149, 0.843, 0.7393], ["N", 0.8906, 0.9785, 0.7881], ["Sc", 0.1646, 0.998, 0.9309], ["Sc", 0.6759, 0.0068, 0.9381], ["O", 0.18, 0.3282, 0.9625], ["O", 0.8382, 0.6553, 0.9597], ["O", 0.5111, 0.5021, 0.6418], ["Sc", 0.3385, 0.8514, 0.6682], ["O", 0.5047, 0.0149, 0.9595], ["Sc", 0.1528, 0.0037, 0.6646], ["O", 0.7195, 0.1655, 0.7431], ["N", 0.8441, 0.1867, 0.9575], ["O", 0.2172, 0.7464, 0.8144], ["O", 0.5818, 0.3216, 0.8031], ["Sc", 0.2558, 0.3686, 0.8149], ["O", 0.7082, 0.6472, 0.9096], ["O", 0.347, 0.6701, 0.9608], ["O", 0.1312, 0.1412, 0.9089], ["Sc", 0.0168, 0.172, 0.9413], ["O", 0.4702, 0.3081, 0.6898], ["O", 0.7615, 0.1844, 0.7966], ["Sc", 0.0838, 0.248, 0.8815], ["Al", 0.0368, 0.6928, 0.8225], ["O", 0.2583, 0.3422, 0.8564], ["Al", 0.6727, 0.514, 0.6595], ["N", 0.6672, 0.3492, 0.6432], ["Sc", 0.7021, 0.3344, 0.7246], ["O", 0.322, 0.1408, 0.9603], ["O", 0.0049, 0.9906, 0.9594], ["O", 0.9094, 0.5369, 0.8033], ["O", 0.5961, 0.5233, 0.8517], ["Sc", 0.5102, 0.6873, 0.6683], ["O", 0.6274, 0.3049, 0.9612], ["N", 0.8284, 0.1638, 0.6408], ["O", 0.6767, 0.5004, 0.7449], ["Sc", 0.2241, 0.9003, 0.7838], ["O", 0.4964, 0.835, 0.9104], ["O", 0.333, 0.5047, 0.6875], ["Sc", 0.8239, 0.3136, 0.6619], ["Sc", 0.8397, 0.7426, 0.8782], ["Sc", 0.4308, 0.7606, 0.7592], ["Al", 0.476, 0.1688, 0.9424], ["Sc", 0.3404, 0.1697, 0.7202], ["O", 0.8259, 0.6503, 0.6408], ["O", 0.5462, 0.8037, 0.7963], ["O", 0.3336, 0.6783, 0.6433], ["O", 0.3646, 0.023, 0.9154], ["O", 0.2042, 0.6885, 0.9089], ["O", 0.5509, 0.9908, 0.8544], ["Sc", 0.3605, 0.6664, 0.89], ["Sc", 0.9079, 0.2857, 0.7641], ["O", 0.3258, 0.0167, 0.6891], ["O", 0.906, 0.1494, 0.8583], ["O", 0.6646, 0.1937, 0.6911], ["O", 0.0153, 0.3187, 0.9126], ["O", 0.5065, 0.2195, 0.7472], ["Sc", 0.5708, 0.1241, 0.777], ["Sc", 0.8834, 0.6058, 0.7664], ["O", 0.6551, 0.8215, 0.6397], ["O", 0.168, 0.826, 0.9576], ["O", 0.6766, 0.1222, 0.9029], ["O", 0.045, 0.3491, 0.6931], ["Al", 0.0393, 0.8553, 0.7287], ["O", 0.322, 0.17, 0.6408], ["Sc", 0.2297, 0.4182, 0.7245], ["O", 0.4658, 0.9993, 0.6406], ["Al", 0.0927, 0.5982, 0.729], ["O", 0.5174, 0.4986, 0.9608], ["O", 0.0401, 0.2249, 0.7406], ["O", 0.4133, 0.9228, 0.7608], ["Al", 0.7378, 0.6162, 0.7149], ["O", 0.0249, 0.8407, 0.6916], ["O", 0.1644, 0.1719, 0.6916], ["Sc", 0.6777, 0.4783, 0.935], ["Sc", 0.3496, 0.4975, 0.9464], ["Sc", 0.4288, 0.8523, 0.8257], ["O", 0.0533, 0.27, 0.7975], ["Sc", 0.7257, 0.9938, 0.8766], ["Al", 0.4153, 0.1921, 0.8201], ["O", 0.4069, 0.0347, 0.808], ["O", 0.8122, 0.9675, 0.9122], ["O", 0.0873, 0.7414, 0.7466], ["O", 0.1924, 0.3624, 0.6395], ["Al", 0.9046, 0.3541, 0.9359], ["Sc", 0.6554, 0.0104, 0.7121], ["Sc", 0.4431, 0.3809, 0.8796], ["Sc", 0.0188, 0.6538, 0.9313], ["N", 0.2889, 0.2164, 0.798], ["Al", 0.8858, 0.8458, 0.8153], ["O", 0.1586, 0.0135, 0.7455], ["Sc", 0.3454, 0.832, 0.937], ["Sc", 0.3353, 0.3418, 0.6638], ["N", 0.7773, 0.845, 0.8466], ["Sc", 0.7312, 0.5009, 0.8262], ["O", 0.8477, 0.465, 0.919], ["O", 0.4435, 0.216, 0.8568], ["O", 0.9935, 0.8199, 0.9112], ["O", 0.7968, 0.5221, 0.6916]]}, "definitions": "The barrier for holes is the channel's valence edge less the insulator's, and that for electrons is the insulator's conduction edge less the channel's. By our own rule, the glass's valence edge passes over one filled level for every 20 anions, which in oxides usually puts it 0.2 to 0.7 eV under the highest, and with nitrogen can put it further. Its conduction edge passes over up to as many empty levels that are spread over fewer than ten atoms.", "run_times": ["r²SCAN and HSE06 on the channel's crystal (4 atoms): 11 s on 16 vCPUs (Intel Xeon).", "melt, quench and vibrations of the glass with PET-MAD, 6 runs (109 atoms): 1,763 to 2,890 s each on 4 vCPUs (AMD EPYC).", "r²SCAN relaxation of the glass in the DFT code, 6 runs (109 atoms): 125 to 266 s each on 16 vCPUs (AMD EPYC, Intel Xeon).", "levels of the glass in the DFT code, once with HSE06 and twice with dielectric-dependent PBE0, 6 runs (109 atoms): 244 to 456 s each on 16 vCPUs (AMD EPYC, Intel Xeon).", "melt and quench of the insulator on the channel with PET-MAD, 10 runs (298 atoms): 784 to 1,813 s each on 16 vCPUs (AMD EPYC, Intel Xeon).", "r²SCAN relaxation of the stack in the DFT code, 10 runs (388 atoms): 378 to 785 s each on 16 vCPUs (AMD EPYC, Intel Xeon)."]}